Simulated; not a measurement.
{"formula": "IrGeAs", "space_group": "P2_1/c", "property": "optical response and colour of a metal", "method": {"name": "r²SCAN", "program": "dft", "known_error": "In our tests on 21 metals, its reflectance near 633 nm missed the measured one by 4 percentage points in the median, but by 19 to 28 in copper, TiN and AuAl₂, and in an earlier test by 38 in VN."}, "notes": ["The spectrum is that of independent particles, without local fields or spin–orbit coupling. The free electrons' damping isn't calculated, but taken as 0.1 eV. The transitions between bands are smeared by 0.1 eV, and their lifetimes, which would smooth peaks and dips, are left out.", "A reflectance is a flat surface's at normal incidence, and the colour is that of its mirror reflection in daylight. They and ε are means over polarisations. The film is free-standing and has that mean ε, and the sunlight is AM1.5G. The sphere is far smaller than the wavelength, and a value for a range is a mean over photon energy."], "caution": "The crystal's structure or ground state is in some doubt; see the notes after the results.", "values": {"unscreened_plasma_energy_of_free_electrons_eV": null, "polarisation_of_plasmon_and_onset": "none, as they are those of the mean ε", "lowest_plasmon_eV": null, "interband_onset_eV": 0.64, "reflectance_percent": {"450 nm": 46, "550 nm": 44, "633 nm": 43, "650 nm": 44}, "permittivity_at_633_nm": {"ε1": 20, "ε2": 10}, "interband_ε2": {"0.5 eV": 0.23, "0.75 eV": 3.5, "1 eV": 10, "1.25 eV": 8.9, "1.5 eV": 7.8, "2 eV": 10, "3 eV": 15, "5 eV": 16}, "colour_CIELAB": {"L*": 72, "a*": 0, "b*": -2, "C*": 2}, "sunlight_absorbed_by_an_opaque_piece_percent": 56, "daylight_through_a_10_nm_film_percent": 28, "width_of_hyperbolic_range_eV": 0.0, "absorption_of_a_small_sphere_in_water_um2_per_um3": {"400 to 700 nm": 4.9, "700 to 1350 nm": 1.8}, "mean_interband_ε2_from_800_to_2500_nm": 6.8}, "structure": {"cell": {"a": 5.891, "b": 6.265, "c": 6.275, "beta": 117.96}, "sites": [["Ir", "4e", 0.2455, 0.0024, 0.4988], ["Ge", "4e", 0.3347, 0.6404, 0.6702], ["As", "4e", 0.168, 0.1262, 0.837]], "relaxed_in": "r²SCAN", "starting_structure": "a calculated one from the Alexandria database"}, "ground_state": {"method": "r²SCAN", "program": "dft", "energy_above_hull_meV_per_atom": 6, "magnetic_order": "none"}, "notes_on_the_results": {"notes": ["In this method it is a semimetal, whose few free carriers depend on how the Fermi level is smeared. Their plasma energy comes out about 0.5 eV (0.6 along b, 0.5 perpendicular to the ab plane and 0.5 along a), which is too rough to count as a value, and the plasmon gets none either.", "Up to 8 eV, the mean ε₂ of the transitions between bands has local peaks of 10 at 1.1 eV and 25 at 4.0 eV. It first reaches 1 at 0.64 eV.", "At 633 nm, depending on the polarisation, the reflectance runs from 40 to 45%, a contrast of 6 points by the unrounded values.", "The absorption of a small sphere of it in water has no strong, clear peak between 0.5 and 5 eV, but rises to 34 μm² per μm³ by 5 eV. The sphere's plasmon needs ε₁ near −3.5 and a small ε₂.", "From 3.92 eV to 4.64 eV, ε₁ is negative for one polarisation and positive for another. But to count as hyperbolic it has to be larger in size than ε₂ in both, and no such range is 0.05 eV wide. Within that stretch it comes nearest at 4.16 eV, where ε is −4.4 + 21i along b and 12 + 27i along a.", "The remaining notes are on the crystal's structure and ground state.", "The ground state's bands, in r²SCAN, touch or overlap only slightly, and that functional can close a real gap."]}, "run_times": {"this_property": ["r²SCAN single point with independent-particle optics (12 atoms, 300 k-points, 81 empty bands): 47 min on 16 vCPUs (AMD EPYC)."]}}